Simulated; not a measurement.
{"defect": "interstitial N", "stack": "amorphous Al₂O₃ between Mo(110) electrodes with 6.2 more O per nm²", "series": ["Interstitial N, in a stack of amorphous Al₂O₃ between Mo(110) electrodes with 6.2 more O per nm², by its depth", "Interstitials at interface 1, in a stack of amorphous Al₂O₃ between Mo(110) electrodes with 6.2 more O per nm², by the element", "Interstitial N at the interface, for amorphous Al₂O₃ between electrodes, by the electrode"], "model": "The clean cell has 259 atoms and an area of 112 Å², with sides of 10.3 and 10.9 Å. It repeats the electrode and the oxide with no vacuum, so it's a shorted capacitor with two interfaces, whose outer planes of metal are 19.3 Å apart. The electrode is 5 atomic planes of bcc Mo(110). It has r²SCAN's lattice. The oxide has 7 O atoms beyond its formula for each interface. So thin a glass lies partly in layers along the electrodes. The learned potential PET-MAD melted the oxide and cooled it over 19 ps to its bulk's density, with springs that kept the electrode whole and the layers from mixing. r²SCAN took one of 3 such stacks, in which less space charge was frozen than in the lowest, tried 14 local disturbances on it (none of the last round lowered it by over 0.06 eV), and relaxed its atoms and period. It is one model, and a real interface has many structures. A barrier comes from a straight line through the oxide's inner potentials, extended towards the metal, though in a glass they can bend. ", "method": "Plane-wave PAW DFT, with waves that fade out about a cutoff of 510 eV and end at 561, a shifted 2×2×1 k-mesh and 0.2 eV of Gaussian smearing, extrapolated to none. The meta-GGA r²SCAN relaxed all the atoms. The screened hybrid HSE06, the meta-GGA LAK and the GGA PBEsol are single points on its structures. Each functional's last run had a search for lower electronic states, and a free spin unless a note says otherwise. A hybrid gives the oxide the widest gap of these, and is the least suited to the metal. The learned potential PET-MAD tried it in 14 voids of this region, and relaxed 30 more starts around the best. r²SCAN relaxed 3 of the resulting forms. Before r²SCAN's lowest form was chosen, another learned potential relaxed 64 distortions of the best so far, and r²SCAN relaxed 1 of the new forms that it gave. The lattice is the clean stack's. Every formation energy includes r²SCAN's step to a 4×4×1 mesh, which is −0.02 eV. The oxide's band edges are its bulk's in the same functional, lined up by the potential at its inner atoms. A glass's lie in the tails of its bands. The cell is neutral, so any charge on the defect comes from the electrodes, whose Fermi level sets it. Every value is for this cell's 8.9 × 10¹³ defects per cm², with no correction to a lone defect. Inside the oxide that density favours smaller charges, lowers a positive defect's levels and raises a negative one's. No value has vibrations or temperature.", "known_errors": "Against 10 measured barriers for electrons, in stacks with stoichiometric interfaces, HSE06 was 1.34 eV off on average (42% of their size), mostly too low. That failed our check, as it did no better between like cases than predicting no change. Against 8 measured barriers for electrons, in stacks with oxidised interfaces, HSE06 was 0.80 eV off on average (25% of their size), mostly too low. That failed our check, as it did no better between like cases than predicting no change. A defect's shift of the barrier had the measured sign in 9 of 9 cases in HSE06, as a median over sites, though 7 of those medians were under 0.1 eV. No formation energy or size of a shift was checked. Where this model's barriers differ from a real gate's, a defect inside the oxide can take another charge there, and its energy differs by about its charge times that. In r²SCAN, doubling the cell's area (at one k-point) lowered the formation energies of charged defects inside the oxide by 0.07 to 0.21 eV in HfO₂ (four cases, averaging 3.5% of their mean size) and by 0.4 to 0.5 eV in SiO₂ (three, 23%). It moved two in amorphous Al₂O₃ by −0.1 and +0.7 eV, the second of which had rebuilt the small cell's glass, and two at an interface by up to 0.06 eV. A harder search, from other random starts, agreed within 0.02 eV in 22 of 23 sampled cases, and lowered one O vacancy in a glass by 1.4 eV (23%). Both used only PET-MAD. Further starts from another learned potential lowered 5 of 50 cases by over 0.1 eV, by a median of 0.4 eV (19%) and up to 4.8, and the method says whether this case had those. No search annealed, so a lower form can still be missed, above all in a glass.", "conventions": "A formation energy exchanges atoms with N₂ molecules. Edges and peaks count from the Fermi level, and the near atoms' places from the defect, with z rising through the oxide from interface 1 to 2. The barrier runs from the Fermi level to the oxide's conduction edge. The bands' shift fades towards a far electrode because the two are shorted. The barrier's shift follows that of the bands back to the nearer interface, and a positive one raises the electrode's effective work function. A peak is one in the density of Kohn–Sham states on the oxide's atoms near the defect, between −5 and +2.8 eV, and isn't a charge transition level. An orbital of both spins that lay wholly on those atoms would count as two states.", "formation_energy_eV": {"HSE06": -2.17, "LAK": -2.11, "r²SCAN": -2.36, "PBEsol": -2.5}, "electron_barrier_of_the_clean_interface_eV": {"HSE06": 1.79, "LAK": 1.5, "r²SCAN": 1.46, "PBEsol": 1.01}, "shift_of_that_barrier_eV": {"HSE06": 0.38, "LAK": 0.38, "r²SCAN": 0.36, "PBEsol": 0.32}, "agreement_of_the_functionals": {"formation_energy": "the same sign in all, with a spread of 0.39 eV, or 17% of its mean size", "shift_of_the_barrier": "the same sign in all, with a spread of 0.06 eV, or 17% of its mean size"}, "relaxed_structure": {"r²SCAN": {"bonds_angstrom": {"N260": {"Al201": 1.87, "Mo76": 2.01, "Mo72": 2.04, "Mo79": 2.11}}, "new_bonds_between_host_atoms_angstrom": {"Mo78–O165": 2.13, "O165–Al217": 1.92}, "broken_bonds_angstrom": {"Mo72–O165": 4.36, "Mo76–O165": 3.74, "O165–Al201": 3.22}, "largest_move_of_a_host_atom_angstrom": {"within 5 Å": 2.5, "beyond": 0.22}, "near_atoms_angstrom": {"N260": [0.0, 0.0, 0.0], "Al201": [0.19, 0.56, 1.78], "Mo76": [-0.62, -1.48, -1.21], "Mo72": [-1.04, 1.41, -1.04], "Mo79": [1.58, 0.76, -1.17], "O163": [-0.73, 2.0, 1.37], "O165": [2.73, -0.47, 0.09], "O147": [1.13, -1.56, 2.1], "O216": [-2.88, 0.75, 0.01], "O130": [1.9, 0.95, 2.19], "O247": [0.57, -3.02, -0.16], "O248": [-2.36, -1.98, 0.24], "Mo80": [2.12, -1.94, -1.34], "O152": [-0.36, 0.06, 3.43], "O250": [2.43, 2.46, 0.08], "Mo59": [0.39, -0.31, -3.44], "Al217": [2.95, -0.65, 1.99]}}}, "other_minima_without_the_electronic_search": {"r²SCAN": [{"eV_higher": 0.2, "bonded_to": "three Mo and one Al"}, {"eV_higher": 0.29, "bonded_to": "four Mo and one Al"}, {"eV_higher": 0.4, "bonded_to": "three Mo and one Al"}]}, "electrons": {"HSE06": {"oxide_edges_nearest_the_defect_in_the_clean_stack_eV": {"valence": -3.65, "conduction": 1.79}, "those_edges_as_the_layer_of_defects_shifts_them_eV": {"valence": -3.39, "conduction": 2.05}, "peaks_that_it_adds_in_that_gap": "none found", "bader_electrons_gained_by_the_electrode": -1.19, "bader_charges": {"N260": -1.58, "Al201": 2.55, "Mo76": 0.87, "Mo72": 0.76, "Mo79": 0.78}, "their_changes_from_the_clean_stack": {"Al201": -0.02, "Mo76": 0.18, "Mo72": 0.14, "Mo79": 0.41}, "spin_on_the_near_atoms_muB": 0.0, "shift_of_the_oxide's_bands_eV_by_distance_from_that_interface": {"4 Å": 0.27, "7 Å": 0.26, "10 Å": 0.22, "13 Å": 0.15, "16 Å": 0.08}}, "LAK": {"oxide_edges_nearest_the_defect_in_the_clean_stack_eV": {"valence": -2.98, "conduction": 1.5}, "those_edges_as_the_layer_of_defects_shifts_them_eV": {"valence": -2.71, "conduction": 1.77}, "peaks_that_it_adds_in_that_gap": "none found", "bader_electrons_gained_by_the_electrode": -1.23, "bader_charges": {"N260": -1.61, "Al201": 2.57, "Mo76": 0.89, "Mo72": 0.77, "Mo79": 0.78}, "their_changes_from_the_clean_stack": {"Al201": -0.02, "Mo76": 0.2, "Mo72": 0.16, "Mo79": 0.42}, "spin_on_the_near_atoms_muB": 0.0, "shift_of_the_oxide's_bands_eV_by_distance_from_that_interface": {"4 Å": 0.27, "7 Å": 0.26, "10 Å": 0.22, "13 Å": 0.15, "16 Å": 0.08}}, "r²SCAN": {"oxide_edges_nearest_the_defect_in_the_clean_stack_eV": {"valence": -2.92, "conduction": 1.46}, "those_edges_as_the_layer_of_defects_shifts_them_eV": {"valence": -2.66, "conduction": 1.71}, "peaks_that_it_adds_in_that_gap": "none found", "bader_electrons_gained_by_the_electrode": -1.19, "bader_charges": {"N260": -1.57, "Al201": 2.56, "Mo76": 0.86, "Mo72": 0.75, "Mo79": 0.78}, "their_changes_from_the_clean_stack": {"Al201": -0.02, "Mo76": 0.18, "Mo72": 0.14, "Mo79": 0.41}, "spin_on_the_near_atoms_muB": 0.0, "shift_of_the_oxide's_bands_eV_by_distance_from_that_interface": {"4 Å": 0.26, "7 Å": 0.25, "10 Å": 0.21, "13 Å": 0.14, "16 Å": 0.08}}, "PBEsol": {"oxide_edges_nearest_the_defect_in_the_clean_stack_eV": {"valence": -2.6, "conduction": 1.01}, "those_edges_as_the_layer_of_defects_shifts_them_eV": {"valence": -2.38, "conduction": 1.24}, "peaks_that_it_adds_in_that_gap": "none found", "bader_electrons_gained_by_the_electrode": -1.11, "bader_charges": {"N260": -1.5, "Al201": 2.5, "Mo76": 0.82, "Mo72": 0.72, "Mo79": 0.75}, "their_changes_from_the_clean_stack": {"Al201": -0.02, "Mo76": 0.16, "Mo72": 0.12, "Mo79": 0.4}, "spin_on_the_near_atoms_muB": 0.0, "shift_of_the_oxide's_bands_eV_by_distance_from_that_interface": {"4 Å": 0.23, "7 Å": 0.22, "10 Å": 0.19, "13 Å": 0.13, "16 Å": 0.07}}}, "run_times": ["survey of an interstitial's places with the learned potential PET-MAD (260 atoms): 238 s on 16 vCPUs (AMD EPYC).", "search of the defect's forms with the learned potential PET-MAD (260 atoms): 376 s on 16 vCPUs (AMD EPYC).", "relaxation with r²SCAN, 5 runs (259 to 260 atoms): 69 to 588 s each on 16 vCPUs (AMD EPYC).", "single point with r²SCAN, 4 runs (259 to 260 atoms): 284 to 933 s each on 16 vCPUs (AMD EPYC).", "relaxations with a learned potential, and not DFT (260 atoms): 12 s on one shared H100.", "single point with HSE06, 2 runs (259 to 260 atoms): 155 to 199 s each on one H200.", "single point with LAK, 2 runs (259 to 260 atoms): 894 to 2,280 s each on 16 vCPUs (AMD EPYC).", "single point with PBEsol, 2 runs (259 to 260 atoms): 379 to 905 s each on 16 vCPUs (AMD EPYC)."]}